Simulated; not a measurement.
{"material": "amorphous Al₀.₈Ga₀.₂O₁.₅ on 4H-SiC", "family": "amorphous insulators on GaN and silicon carbide", "design": {"channel": "4H-SiC", "host": "Al", "guest": "Ga", "share": 0.2, "nitrogen": 0}, "what": "one cell of amorphous Al₀.₈Ga₀.₂O₁.₅", "formula": "Al40Ga10O75", "method": "Quenched from the melt with the learned potential PET-MAD, which also gave the vibrations, and relaxed with its cell in r²SCAN (our DFT code). The gap with vibrations is from one snapshot, so its difference from the gap at rest is noisy. A gap is at Γ. It passes over one filled level for every 20 anions, and up to as many empty ones that are spread over fewer than ten atoms. Our DFT code is version 0.2.0, and VASP is version 6.6.1, in our patched build r10. PET-MAD gives forces in two ways, as the gradient of its energy and by a quicker direct prediction, which needn't agree with it. This cell was quenched with the gradient, and the glasses in the method's own check against measurements with the direct forces. The optical permittivity is from r²SCAN in VASP.", "check_against_measurements": {"summary": "Barriers for holes were compared with 18 photoemission values from three groups, mostly of simple oxides on GaN. A change of insulator within one group's values was 0.63 eV off, against 1.03 eV for predicting no change, but among the metal oxides alone it was hardly better than predicting no change. Barriers for electrons failed the same check (1.6 eV off, no better than no change), and oxynitrides, the interface's own dipole and the other properties are unchecked.", "properties": {"barrier for holes": {"bar": "missed, with an error in a change of 0.63 eV, where 0.5 was allowed and predicting no change gives 1.03", "least_change_taken_as_resolved": "0.65 eV"}}, "failed": {"barrier for electrons": "an error in a change of 1.63 eV, against a bar of 0.50 and 1.60 for predicting no change"}}, "known_limit": "Against 12 measured cases on GaN and SiC, ten of this method's conduction edges were within about 0.8 eV, as often high as low. MgO's was about 3 eV too low, and that of an oxide of Al and Ti 1.5 eV too high. So a change in the barrier for electrons between insulators was no better than predicting none.", "caveats": ["By our own rule, a cell is partly crystallised if its cations' strongest Bragg peak is over half a perfect crystal's. Glassy ones have 0.15 to 0.4 of it, and some lie between.", "The hybrid's gaps of these glasses can miss those of real films by about 2 eV either way. Silica's is 9.9 eV against a measured 8.9 (Afanas'ev and Stesmans, 2000), and MgO's barriers on GaN are 2.3 eV for holes and 0.1 for electrons, against a measured 1.2 and 2.8 (Supardan and colleagues, 2019)."], "quench_ps": 13.8, "partly_crystallised": false, "density_g_cm3": 3.622, "optical_permittivity_zz": 2.923, "gap_ev": {"r2scan": 4.067, "hse06": 5.199, "dielectric_dependent_pbe0": 6.888, "dielectric_dependent_pbe0_with_vibrations": 6.669}, "cations": {"Al": {"anions_around": 4.675, "median_bond_angstrom": 1.822}, "Ga": {"anions_around": 4.4, "median_bond_angstrom": 1.881}}, "largest_force_left_ev_angstrom": 0.028, "structure_from_learned_potential": {"lattice_angstrom": [[11.122, 0.0, 0.0], [0.0, 11.122, 0.0], [0.0, 0.0, 11.122]], "sites_fractional": [["O", 0.2697, 0.2023, 0.1987], ["O", 0.807, 0.5309, 0.1411], ["O", 0.9571, 0.6359, 0.6447], ["O", 0.7165, 0.7023, 0.715], ["Al", 0.392, 0.0176, 0.5305], ["Ga", 0.908, 0.8561, 0.4058], ["Al", 0.7667, 0.5158, 0.9781], ["Al", 0.425, 0.1988, 0.8569], ["O", 0.4014, 0.5823, 0.9323], ["O", 0.7077, 0.4933, 0.7995], ["Al", 0.5063, 0.6404, 0.3762], ["Ga", 0.5838, 0.2797, 0.0654], ["Ga", 0.8715, 0.2171, 0.0032], ["O", 0.8324, 0.3619, 0.9335], ["O", 0.7494, 0.4035, 0.3587], ["O", 0.3006, 0.8478, 0.9154], ["O", 0.0909, 0.7553, 0.794], ["Al", 0.7786, 0.6444, 0.4738], ["Al", 0.9532, 0.0492, 0.7573], ["Al", 0.2514, 0.044, 0.1623], ["O", 0.2968, 0.6946, 0.1128], ["Al", 0.0076, 0.1001, 0.1922], ["Al", 0.5983, 0.3588, 0.3497], ["Al", 0.5493, 0.9943, 0.7196], ["O", 0.6721, 0.9718, 0.6013], ["Al", 0.3129, 0.7422, 0.2643], ["Al", 0.6535, 0.7866, 0.0109], ["Al", 0.2552, 0.2538, 0.6315], ["O", 0.3773, 0.3628, 0.6211], ["O", 0.0898, 0.5182, 0.4665], ["O", 0.2851, 0.1997, 0.7804], ["O", 0.0609, 0.7887, 0.0149], ["O", 0.088, 0.6325, 0.1991], ["Al", 0.7661, 0.3603, 0.5213], ["O", 0.4283, 0.2649, 0.0058], ["Ga", 0.0969, 0.4022, 0.8612], ["O", 0.0596, 0.8116, 0.4971], ["O", 0.605, 0.3172, 0.5064], ["Al", 0.3277, 0.4616, 0.3169], ["Ga", 0.1422, 0.8804, 0.8965], ["O", 0.1157, 0.311, 0.5827], ["O", 0.824, 0.2687, 0.1657], ["O", 0.653, 0.6398, 0.9597], ["Al", 0.5115, 0.2736, 0.6255], ["Al", 0.7742, 0.9097, 0.1876], ["Al", 0.5471, 0.5355, 0.8964], ["Al", 0.0288, 0.5731, 0.3309], ["O", 0.5966, 0.2529, 0.2312], ["Al", 0.7328, 0.1463, 0.233], ["O", 0.7589, 0.9078, 0.0187], ["O", 0.1923, 0.3126, 0.9671], ["O", 0.1014, 0.9777, 0.1524], ["O", 0.9986, 0.4235, 0.2852], ["O", 0.8829, 0.6101, 0.8956], ["O", 0.6153, 0.4254, 0.9971], ["O", 0.9985, 0.9974, 0.3992], ["O", 0.8181, 0.7845, 0.5349], ["O", 0.692, 0.7652, 0.163], ["Al", 0.9672, 0.285, 0.6632], ["O", 0.5031, 0.0096, 0.4071], ["Al", 0.293, 0.3069, 0.0841], ["Al", 0.3966, 0.9647, 0.9784], ["Al", 0.6129, 0.6002, 0.6525], ["O", 0.4404, 0.9, 0.6558], ["O", 0.0245, 0.1728, 0.0482], ["O", 0.8581, 0.0512, 0.1868], ["O", 0.0567, 0.1988, 0.3426], ["Al", 0.0251, 0.6696, 0.9163], ["O", 0.6847, 0.1634, 0.9999], ["O", 0.5163, 0.6701, 0.5368], ["O", 0.1997, 0.4686, 0.7448], ["O", 0.4642, 0.7859, 0.2954], ["O", 0.2374, 0.3494, 0.3812], ["O", 0.4983, 0.534, 0.7372], ["Al", 0.1575, 0.9177, 0.4129], ["O", 0.7918, 0.2908, 0.6691], ["O", 0.0908, 0.0213, 0.8351], ["O", 0.9662, 0.4418, 0.73], ["Al", 0.0698, 0.3564, 0.4224], ["Al", 0.7246, 0.0251, 0.9225], ["O", 0.6684, 0.9301, 0.8081], ["O", 0.9155, 0.813, 0.2295], ["Al", 0.8509, 0.4053, 0.2357], ["O", 0.2926, 0.8877, 0.4982], ["O", 0.5022, 0.8296, 0.9953], ["O", 0.8856, 0.63, 0.3586], ["O", 0.0415, 0.2457, 0.81], ["Ga", 0.7179, 0.3263, 0.811], ["Al", 0.5024, 0.9417, 0.2593], ["Al", 0.0652, 0.8142, 0.1731], ["O", 0.8499, 0.1042, 0.8653], ["Al", 0.7748, 0.6582, 0.237], ["Al", 0.1479, 0.1609, 0.9103], ["Al", 0.8416, 0.5708, 0.7406], ["Al", 0.9362, 0.1396, 0.4546], ["O", 0.9199, 0.312, 0.4928], ["O", 0.4794, 0.0498, 0.8684], ["O", 0.6662, 0.6382, 0.3585], ["Ga", 0.3728, 0.7665, 0.5858], ["Al", 0.2293, 0.1865, 0.3598], ["O", 0.2851, 0.6386, 0.628], ["O", 0.6352, 0.0127, 0.2059], ["Al", 0.3813, 0.7259, 0.9817], ["O", 0.9032, 0.9015, 0.7194], ["O", 0.2869, 0.1472, 0.5142], ["O", 0.7413, 0.5233, 0.5724], ["O", 0.2394, 0.0314, 0.328], ["O", 0.7533, 0.8983, 0.3536], ["Al", 0.1946, 0.5691, 0.0988], ["Ga", 0.0086, 0.791, 0.6503], ["O", 0.1775, 0.8139, 0.2912], ["O", 0.9591, 0.1231, 0.6166], ["O", 0.3327, 0.6154, 0.3561], ["Al", 0.7537, 0.8551, 0.6768], ["O", 0.2631, 0.0706, 0.9947], ["O", 0.2836, 0.4495, 0.1596], ["Al", 0.3461, 0.5093, 0.6942], ["Ga", 0.6705, 0.0083, 0.4438], ["Ga", 0.0874, 0.5269, 0.631], ["O", 0.4866, 0.1179, 0.6286], ["O", 0.3922, 0.9686, 0.1458], ["O", 0.7733, 0.1395, 0.3987], ["O", 0.1109, 0.5438, 0.9646], ["O", 0.4881, 0.4677, 0.3334], ["O", 0.5539, 0.2787, 0.7831]]}, "structure_after_r2scan": {"lattice_angstrom": [[10.997, -0.019, -0.048], [-0.019, 11.239, -0.127], [-0.048, -0.127, 11.042]], "sites_fractional": [["O", 0.2702, 0.1987, 0.1986], ["O", 0.8101, 0.5327, 0.1436], ["O", 0.9519, 0.632, 0.6383], ["O", 0.714, 0.7032, 0.7138], ["Al", 0.3908, 0.0198, 0.5333], ["Ga", 0.9082, 0.8573, 0.4071], ["Al", 0.7685, 0.5163, 0.9803], ["Al", 0.4255, 0.1954, 0.8572], ["O", 0.3974, 0.5799, 0.8934], ["O", 0.7137, 0.4885, 0.8096], ["Al", 0.5093, 0.6456, 0.3714], ["Ga", 0.5832, 0.2836, 0.065], ["Ga", 0.8705, 0.2164, 0.0072], ["O", 0.8354, 0.3602, 0.9406], ["O", 0.7493, 0.4064, 0.3608], ["O", 0.2958, 0.8442, 0.9083], ["O", 0.0844, 0.7538, 0.7912], ["Al", 0.7903, 0.641, 0.4777], ["Al", 0.9483, 0.053, 0.7549], ["Al", 0.2509, 0.0413, 0.1611], ["O", 0.3048, 0.6826, 0.1009], ["Al", 0.0065, 0.103, 0.191], ["Al", 0.597, 0.3609, 0.3514], ["Al", 0.5517, 0.9976, 0.7191], ["O", 0.6736, 0.9736, 0.6007], ["Al", 0.3138, 0.7382, 0.2541], ["Al", 0.6512, 0.7838, 0.0113], ["Al", 0.2559, 0.2554, 0.6369], ["O", 0.3764, 0.3626, 0.6397], ["O", 0.0976, 0.5165, 0.4704], ["O", 0.2812, 0.1938, 0.7841], ["O", 0.0628, 0.788, 0.0147], ["O", 0.0949, 0.6305, 0.2026], ["Al", 0.7657, 0.3604, 0.521], ["O", 0.4261, 0.2636, 0.0064], ["Ga", 0.0923, 0.4001, 0.8625], ["O", 0.0598, 0.8072, 0.4912], ["O", 0.6023, 0.3187, 0.5074], ["Al", 0.328, 0.4626, 0.32], ["Ga", 0.136, 0.8821, 0.8936], ["O", 0.1165, 0.3099, 0.5836], ["O", 0.8289, 0.2688, 0.1721], ["O", 0.6504, 0.6378, 0.9607], ["Al", 0.5125, 0.278, 0.6313], ["Al", 0.7708, 0.9107, 0.189], ["Al", 0.5576, 0.5306, 0.8825], ["Al", 0.0377, 0.5724, 0.3346], ["O", 0.5943, 0.2553, 0.2313], ["Al", 0.7292, 0.1472, 0.2275], ["O", 0.7553, 0.9065, 0.0195], ["O", 0.1879, 0.3117, 0.9696], ["O", 0.0976, 0.9785, 0.153], ["O", 0.0031, 0.424, 0.287], ["O", 0.8822, 0.6118, 0.8961], ["O", 0.6123, 0.4279, 0.9999], ["O", 0.0011, 0.9966, 0.403], ["O", 0.8204, 0.7854, 0.5362], ["O", 0.6902, 0.7649, 0.1639], ["Al", 0.9672, 0.2852, 0.6605], ["O", 0.5006, 0.0093, 0.4088], ["Al", 0.2907, 0.303, 0.0866], ["Al", 0.3949, 0.9597, 0.9745], ["Al", 0.6085, 0.6109, 0.6371], ["O", 0.4396, 0.9049, 0.6565], ["O", 0.0246, 0.1694, 0.0465], ["O", 0.8569, 0.0504, 0.1879], ["O", 0.0566, 0.197, 0.341], ["Al", 0.0264, 0.6687, 0.915], ["O", 0.6863, 0.1588, 0.0175], ["O", 0.5115, 0.6816, 0.531], ["O", 0.1979, 0.4705, 0.7514], ["O", 0.4646, 0.7856, 0.2911], ["O", 0.2415, 0.3476, 0.3825], ["O", 0.5131, 0.527, 0.7214], ["Al", 0.1578, 0.9185, 0.4098], ["O", 0.7917, 0.2912, 0.6667], ["O", 0.0864, 0.0216, 0.8331], ["O", 0.9653, 0.4425, 0.7303], ["Al", 0.0725, 0.3559, 0.4237], ["Al", 0.7204, 0.0243, 0.9266], ["O", 0.6681, 0.9297, 0.8074], ["O", 0.9124, 0.8086, 0.2285], ["Al", 0.8522, 0.4085, 0.238], ["O", 0.288, 0.8914, 0.5021], ["O", 0.4992, 0.8237, 0.9855], ["O", 0.8939, 0.6296, 0.3601], ["O", 0.0374, 0.2441, 0.808], ["Ga", 0.7253, 0.3238, 0.8124], ["Al", 0.4989, 0.9402, 0.26], ["Al", 0.0632, 0.8181, 0.1718], ["O", 0.8409, 0.1073, 0.8633], ["Al", 0.7817, 0.6648, 0.2386], ["Al", 0.1481, 0.1597, 0.9075], ["Al", 0.8379, 0.5694, 0.7397], ["Al", 0.9348, 0.1397, 0.4517], ["O", 0.9206, 0.3131, 0.4915], ["O", 0.4825, 0.0493, 0.8722], ["O", 0.6726, 0.6424, 0.3618], ["Ga", 0.367, 0.7709, 0.5882], ["Al", 0.2322, 0.1854, 0.3609], ["O", 0.2889, 0.6436, 0.6445], ["O", 0.6318, 0.0116, 0.2087], ["Al", 0.3778, 0.72, 0.9643], ["O", 0.9028, 0.9039, 0.7184], ["O", 0.2882, 0.1496, 0.5164], ["O", 0.7417, 0.524, 0.5747], ["O", 0.2421, 0.0314, 0.3282], ["O", 0.754, 0.901, 0.3554], ["Al", 0.1947, 0.5631, 0.0994], ["Ga", 0.0015, 0.7884, 0.6445], ["O", 0.1826, 0.8177, 0.2831], ["O", 0.955, 0.1241, 0.6139], ["O", 0.3311, 0.6175, 0.3504], ["Al", 0.7515, 0.8562, 0.6771], ["O", 0.261, 0.066, 0.993], ["O", 0.2841, 0.4461, 0.161], ["Al", 0.3495, 0.5207, 0.7235], ["Ga", 0.67, 0.0128, 0.4436], ["Ga", 0.0901, 0.5283, 0.6357], ["O", 0.4881, 0.1218, 0.6336], ["O", 0.3901, 0.9624, 0.1424], ["O", 0.7712, 0.1423, 0.3974], ["O", 0.1084, 0.5429, 0.9655], ["O", 0.4898, 0.472, 0.3358], ["O", 0.559, 0.277, 0.7908]]}, "run_times": ["r²SCAN and HSE06 on the channel's crystal in our DFT code (8 atoms): 8 s on 16 vCPUs (Intel Xeon).", "melt and quench of the insulator on the channel with PET-MAD, 10 runs (295 atoms): 849 to 2,560 s each on 16 vCPUs (AMD EPYC, Intel Xeon).", "r²SCAN relaxation of the stack in our DFT code, 10 runs (391 atoms): 155 to 551 s each on 16 vCPUs (AMD EPYC, Intel Xeon).", "melt, quench and vibrations of the glass with PET-MAD, on its energy's gradient, 6 runs (125 atoms): 4,374 to 4,922 s each on 4 vCPUs (AMD EPYC).", "r²SCAN relaxation of the glass in our DFT code, 6 runs (125 atoms): 120 to 239 s each on 16 vCPUs (AMD EPYC, Intel Xeon).", "levels of the glass in our DFT code, once with HSE06 and twice with dielectric-dependent PBE0, 6 runs (125 atoms): 197 to 391 s each on 16 vCPUs (AMD EPYC, Intel Xeon)."]}